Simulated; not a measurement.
{"formula": "MgGa3Sn", "space_group": "Pmmn", "property": "Bader charges", "method": {"name": "r²SCAN, with Bader's analysis of the density", "program": "our DFT code", "known_error": "In our tests on over 100 crystals, our DFT code's and VASP's mean charges of an element differed by 0.01 e in the median, and by about 0.3 e at most, in perchlorates, where our DFT code's match a calculation with all the electrons."}, "notes": ["A Bader charge is not an oxidation state: in a salt it's usually smaller, and in an alloy it also counts how the atoms share the space.", "Our own script averages the atoms' charges, and gives any maximum of the density on a bond between two like atoms of a non-metal or metalloid to those atoms.", "Electrons between the atoms, as in an electride, count as an atom's unless the density has a maximum there.", "The values leave out spin–orbit coupling.", "The remaining notes are on the crystal's structure and ground state.", "r²SCAN puts grey tin, the reference for Sn, about 0.1 eV per atom too far below white tin, the metal (against the real difference in Mehl et al., arXiv:2010.07168). So a metal's formation energy can be about 0.1 eV too high for each Sn atom, as our fit to measured intermetallics also finds, with a wide scatter. That changes its energy above the hull only where elemental Sn is a competing phase."], "caution": "The crystal's structure or ground state is in some doubt; see the notes after the results.", "values": {"mean_charges_e": {"Mg": 1.51, "Ga": -0.5, "Sn": -0.01}, "mean_basin_volumes_Å3": {"Mg": 7.6, "Ga": 22.8, "Sn": 28.8}}, "structure": {"origin_choice": 2, "cell": {"a": 4.06, "b": 6.499, "c": 7.944}, "sites": [["Mg", "2a", 0.25, 0.25, 0.1623], ["Ga", "2b", 0.25, 0.75, 0.0909], ["Ga", "4e", 0.25, 0.0444, 0.7616], ["Sn", "2b", 0.25, 0.75, 0.4933]], "relaxed_in": "r²SCAN", "starting_structure": "a calculated one from the Alexandria database"}, "ground_state": {"method": "r²SCAN", "program": "our DFT code", "energy_above_hull_meV_per_atom": 183, "magnetic_order": "none"}, "notes_on_the_results": {"notes": ["The remaining notes are on the crystal's structure and ground state.", "The crystal's relaxation moved far from the starting structure."]}, "run_times": {"this_property": ["Our DFT code, r²SCAN single point with Bader charges (10 atoms, 420 k-points): 50 s on 4 vCPUs (Intel Xeon)."]}}